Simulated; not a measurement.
{"formula": "Li8N2Se", "space_group": "I4_1md", "property": "doping limits", "method": {"name": "r²SCAN supercells of the charged native defects, at one k-point, corrected for their size, and set against HSE06's band edges", "program": "VASP 6.6.1, with our DFT code for the band edges and the permittivity, and pydefect 0.10.1 for the correction", "known_error": "Where two crystals' limits differed by 0.75 eV or more, the one with the lower value had reached the higher measured carrier density in 26 of 26 p-type pairs, mostly against three oxides, and 36 of 47 n-type ones, and in wide gaps the limits can be too hopeful by 0.7 eV or more."}, "notes": ["The limits are from vacancies of Li, N and Se; interstitial Li, N and Se; the antisites N on Li, Se on N, Se on Li, Li on N, Li on Se and N on Se. Of the sites of Li, only three were calculated. Net charges are in brackets, with any spin. With its electrons paired, each is taken at its usual charges, or, if it has none, at growing charges of both signs, up to one that is too great for it, and beyond 4 only as far as its ions' full charges lead. Unpaired electrons are tried where one of those states has a level for them. A listed state needn't be the defect's stable one anywhere in the gap, and at a high charge may include carriers that the host traps beside it. The supercell has 88 atoms, and its images lie 9.9 Å apart. There, at one mean-value k-point, away from Γ, VASP relaxed 132 defect structures with PBEsol, and then, with r²SCAN, each defect's best at each charge that it held. A relaxation stops, often at its first step in the second functional, once it is predicted to gain under 4 meV more in the first or 8 meV in the second, and that gain is counted. One that runs out of steps may have up to 50 meV left. The size correction (after Kumagai and Oba) uses a static permittivity of 18.5 to 18.6 by axis.", "A limit is the Fermi level at which the first of these native defects costs nothing, and says nothing of whether a dopant dissolves or is shallow.", "The remaining notes are on the crystal's structure and ground state.", "The gap in r²SCAN is typically 20 to 30% too narrow, by our tests."], "values": {"host_band_gap_eV": 3.0, "p_type_limit_above_valence_band_eV": 0.73, "n_type_limit_below_conduction_band_eV": 0.81, "growth_for_these_limits": "the best for each doping"}, "structure": {"cell": {"a": 7.02, "c": 9.897}, "sites": [["Li", "4a", 0, 0, 0], ["Li", "4a", 0, 0, 0.4229], ["Li", "8b", 0, 0.1533, 0.1935], ["Li", "16c", 0.1881, 0.2353, 0.5584], ["N", "8b", 0, 0.2685, 0.3841], ["Se", "4a", 0, 0, 0.7349]], "relaxed_in": "r²SCAN", "starting_structure": "a calculated one from the Materials Project"}, "ground_state": {"method": "r²SCAN", "program": "our DFT code", "energy_above_hull_meV_per_atom": 0, "magnetic_order": "none"}, "notes_on_the_results": {"notes": ["Aligned by the mean electrostatic potential, HSE06's valence-band top lies 0.59 eV below r²SCAN's, and its conduction-band bottom 0.12 eV below r²SCAN's, whose gap is 2.53 eV with the supercell's settings. The chemical potentials are bounded by the crystal's competing phases, calculated in our DFT code with r²SCAN at 0 K, and by N₂ at 1000 K and 1 bar, with free energies from CODATA and the NIST-JANAF tables. Any lower form of its own formula is ignored.", "p-type limit: 0.73 eV, counted from the valence-band top into the gap. With the Fermi level there, the Se vacancy (2+) costs nothing. This is in the growth that favours p-type doping most, with chemical potentials, counted from the elements at 0 K, of −0.26 eV for Li, −1.03 eV for N and −3.77 eV for Se, in equilibrium with N₂ gas at 1000 K and 1 bar and solid Li₂Se from the Materials Project.", "In that growth, with the Fermi level at the valence-band top, the formation energies, in the order in which the donors would pin it, are −1.46 eV for the Se vacancy (2+), −0.72 eV for interstitial Li (+), −1.19 eV for the N vacancy (2+, spin 1/2), −1.77 eV for the N vacancy (3+), −1.58 eV for Li on Se (3+), −0.48 eV for the Se vacancy (+, spin 1/2), −0.93 eV for Li on Se (2+, spin 1/2), −1.38 eV for Li on N (3+, spin 1/2), −1.74 eV for Li on N (4+), −0.34 eV for Li on N (2+), −0.02 eV for Se on N (+), 0.01 eV for interstitial N (2+, spin 1/2), 0.04 eV for interstitial N (3+), 0.06 eV for the N vacancy (+), 0.49 eV for N on Li (4+), 0.39 eV for Li on Se (+), 1.38 eV for N on Li (3+, spin 1/2), 0.93 eV for N on Li (2+), 0.50 eV for interstitial N (+, spin 1), 2.70 eV for Se on Li (3+), 3.79 eV for Se on Li (2+, spin 1/2), 2.00 eV for N on Li (+, spin 1/2), 2.22 eV for Li on N (+, spin 1/2) and 3.81 eV for Se on Li (+). Where a defect costs more at a greater charge, by these energies it never takes that charge with the Fermi level in the gap. Around the Se vacancy (2+), its 12 nearest Li (at first 2.62 to 3.19 Å away) move about 0.15 Å outwards.", "n-type limit: 0.81 eV, counted from the conduction-band bottom into the gap. With the Fermi level there, the Li vacancy (−) costs nothing. This is in the growth that favours n-type doping most, with chemical potentials, counted from the elements at 0 K, of 0.00 eV for Li, −1.80 eV for N and −4.29 eV for Se, in equilibrium with elemental Li and solid Li₂Se from the Materials Project.", "In that growth, with the Fermi level at the conduction-band bottom, the formation energies, in the order in which the acceptors would pin it, are −0.81 eV for the Li vacancy (−), 0.23 eV for N on Se (2−, spin 1/2), 0.44 eV for Li on Se (2−, spin 1/2), 0.99 eV for N on Li (4−), 0.90 eV for Li on Se (3−, spin 1), 1.68 eV for Li on Se (4−, spin 1/2), 1.42 eV for N on Li (3−, spin 1/2), 1.15 eV for N on Li (2−), 0.66 eV for N on Se (−), 0.66 eV for the Se vacancy (−, spin 1/2), 2.19 eV for Se on Li (3−), 0.88 eV for Li on Se (−, spin 1), 2.71 eV for interstitial Se (2−), 3.22 eV for the N vacancy (2−, spin 1/2), 6.57 eV for Li on N (4−), 3.32 eV for Se on Li (2−, spin 1/2), 5.94 eV for Li on N (3−, spin 1/2), 2.09 eV for interstitial N (−), 2.30 eV for N on Li (−, spin 1/2), 2.46 eV for the N vacancy (−, spin 1), 5.21 eV for Li on N (2−), 4.01 eV for interstitial Se (−, spin 1/2), 4.05 eV for Se on Li (−) and 4.49 eV for Li on N (−, spin 1/2). Where a defect costs more at a greater charge, by these energies it never takes that charge with the Fermi level in the gap. For interstitial N (3−) there is only a rough estimate from PBEsol, by which it would pin the Fermi level later. Around the Li vacancy (−), one Li atom nearby moves 1.8 Å, to lie between two empty sites, and then has 2 N at 1.97 Å and 4 Li at 2.26 Å, while one other Li atom moves 1.5 Å towards the site.", "HSE06 often falls short in a gap this wide. DD-RSH-CAM, a hybrid whose exact exchange follows the crystal's screening in r²SCAN, puts the band edges 3.7 eV apart, by our DFT code and without spin–orbit coupling. With its edges in place of HSE06's, the same defects would give a p-type limit of 1.21 eV and an n-type limit of 1.06 eV. In our tests on four oxides and nitrides, published n-type limits lay within about 0.2 eV of DD-RSH-CAM's, and three p-type ones between the two hybrids'.", "The N vacancy (3−) and the Se vacancy (2−) are left out, since each doesn't hold that charge here, and gives electrons to the conduction band or to distant atoms. A hole or an electron in a wide orbital that is made of a band's own states is taken to move with that band's edge from r²SCAN to HSE06. The formation energies above include that change, which is −0.12 eV for the N vacancy (−, spin 1), −0.12 eV for the N vacancy (2−, spin 1/2) and −0.23 eV for Li on N (4−)."]}, "run_times": {"this_property": ["Our DFT code, r²SCAN single point (22 atoms, 75 k-points): 10 s on 4 vCPUs (Intel Xeon).", "Our DFT code, HSE06 single point with band energies (22 atoms, 75 k-points, bands at 4 k-points): 1.8 min on 16 vCPUs (Intel Xeon).", "Our DFT code, r²SCAN single point with band energies (22 atoms, 75 k-points, bands at 4 k-points): 12 s on 4 vCPUs (Intel Xeon).", "Our DFT code, r²SCAN DFPT Γ-point phonons, permittivity and Born charges with their ground state (22 atoms, 75 k-points, further k-points of its own for the field's response): 41 s on 16 vCPUs (AMD EPYC).", "pydefect, finite-size charge corrections, 185 runs: 2 to 4 s each on 4 vCPUs, summing to 8.9 min.", "Our DFT code, r²SCAN DFPT permittivity and Born charges with their ground state (22 atoms, 75 k-points, further k-points of its own for the field's response): 12 s on 16 vCPUs (AMD EPYC).", "Our DFT code, RPA@r²SCAN dielectric matrix at one q-point with its ground state (22 atoms, 4 k-points, 1,017 empty bands, 150 eV screening cutoff): 38 s on 16 vCPUs (Intel Xeon).", "Our DFT code, DD-RSH-CAM single point (22 atoms, 75 k-points): 3.5 min on 16 vCPUs (Intel Xeon).", "Our DFT code, DD-RSH-CAM's screened stand-in single point with band energies (22 atoms, 75 k-points, bands at 4 k-points): 2.9 min on 16 vCPUs (Intel Xeon).", "Its runs, timed or not, include those on the perfect crystal, and any on an element, but not those behind its hull of competing phases."]}}